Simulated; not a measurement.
{"formula": "HfPtIn", "space_group": "P-62c", "property": "relaxed structure and formation energy", "method": {"name": "r²SCAN", "program": "dft", "known_error": "On alloys and other crystals with few anions or none in our tests, it missed measured formation enthalpies by 0.05 eV per atom and volumes by 1.5% on average. Its competing phases and elements may have used any of our builds. Put on one zero, their energies agreed within 0.13 meV per atom in nine of ten, but about one magnetic run in fifty ended in another state."}, "notes": ["A learned potential took the relaxation's first steps, and DFT finished it. No distortion of lower symmetry was looked for, except any that an order of spins or orbitals brings, so the crystal may be unstable against one.", "The values with spin–orbit coupling rest on a further run, with no atom moved. All the others leave it out.", "The hull is built from a list of measured and predicted phases of these elements, in the same method. Most of those were relaxed by a learned potential and then loosely by DFT, which in a few left the potential's cell as it was.", "In our tests the cohesive energies of 22 transition metals missed by 0.4 eV per atom on average, and a compound carries its elements' errors in proportion.", "The states at the Fermi level are averaged over about 0.1 eV.", "A label such as Pt1 counts that element's sites, in the structure's order.", "The formation energy is relative to hcp Hf, fcc Pt and tetragonal In."], "caution": "Some of these results are doubtful; see the notes after them.", "structure": {"cell": {"a": 7.429, "c": 7.209}, "sites": [["Hf", "6h", 0.0201, 0.4085, 0.25], ["Pt", "2b", 0, 0, 0.25], ["Pt", "4f", "1/3", "2/3", 0.5368], ["In", "6g", 0.7301, 0, 0]], "relaxed_in": "r²SCAN", "before_relaxation": {"source": "a guess, made by putting other elements into another crystal's structure, and relaxing or resizing it with learned potentials", "space_group": "P-62c", "cell": {"a": 7.417, "c": 7.219}, "sites": [["Hf", "6h", 0.02, 0.408, 0.25], ["Pt", "2b", 0, 0, 0.25], ["Pt", "4f", "1/3", "2/3", 0.5349], ["In", "6g", 0.7298, 0, 0]]}}, "values": {"formation_energy_eV_per_atom": -0.865, "energy_above_hull_meV_per_atom": 1, "cohesive_energy_eV_per_atom": 5.68, "band_gap_eV": 0.0, "states_at_fermi_level_per_eV_per_atom": 0.33, "unenhanced_sommerfeld_coefficient_mJ_per_K2_per_mol_of_atoms": 0.77, "density_g_per_cm3": 14.12, "volume_Å3_per_atom": 19.14, "magnetic_order": "none", "formation_energy_with_spin_orbit_eV_per_atom": -0.865, "band_gap_with_spin_orbit_eV": 0.0, "states_at_fermi_level_with_spin_orbit_per_eV_per_atom": 0.27, "dimensions_of_bonding": 3, "is_polar": false, "nearest_neighbours_Å": {"Pt–In": 2.7, "Hf–Pt": 2.85}, "neighbours": {"Hf": "5 Pt (2 at 2.85, 1 at 2.96 and 2 at 2.98 Å), 6 In (2 at 3.06, 2 at 3.11 and 2 at 3.25 Å) and 4 Hf (2 at 3.61 and 2 at 3.73 Å)", "Pt1": "6 In at 2.70 Å and 3 Hf at 2.96 Å", "Pt2": "3 In at 2.76 Å, 6 Hf (3 at 2.85 and 3 at 2.98 Å) and 1 Pt at 3.07 Å", "In": "4 Pt (2 at 2.70 and 2 at 2.76 Å) and 6 Hf (2 at 3.06, 2 at 3.11 and 2 at 3.25 Å)"}, "shortest_distances_of_other_pairs_Å": {"In–In": 3.47}, "lowest_mixture_of_other_formulas": [{"formula": "Hf2Pt2In", "space_group": "P4_2/mnm", "share_of_atoms": 0.729, "formation_energy_eV_per_atom": -1.033, "structure_is_by_analogy": true}, {"formula": "Hf2In5", "space_group": "P4/mbm", "share_of_atoms": 0.146, "formation_energy_eV_per_atom": -0.251, "structure_is_from": "the Materials Project"}, {"formula": "PtIn2", "space_group": "Fm-3m", "share_of_atoms": 0.125, "formation_energy_eV_per_atom": -0.608, "structure_is_from": "the Materials Project"}], "energy_above_that_mixture_meV_per_atom": 1}, "notes_on_the_results": {"notes": ["Learned potentials relaxed some other structures of this formula and put them higher, and DFT didn't calculate them, so one may still be lower. The nearest is in space group P-62m, and is estimated to lie about 20 meV per atom higher.", "The relaxed crystal is itself among the listed phases, one built by analogy with a form of HfPtAl.", "No lower state came from starting with parallel spins."]}, "run_times": {"relaxation_and_ground_state": ["The learned potential PET-MAD, first guess at the structure, which DFT may not use (18 atoms): 12 s on 4 vCPUs (AMD EPYC).", "r²SCAN single point, 4 runs (18 atoms): from 24 s (5×5×5 k-mesh, light settings) to 76 s (5×5×5 k-mesh, spin-polarised, light settings) on 4 vCPUs (Intel Xeon), summing to 3.3 min.", "r²SCAN single point (18 atoms, 7×7×7 k-mesh): 25 s on 16 vCPUs (Intel Xeon).", "r²SCAN relaxation (18 atoms, 150 k-points, 6 steps): 44 s on 16 vCPUs (Intel Xeon).", "r²SCAN single point with band energies (18 atoms, 162 k-points, bands at 80 k-points): 90 s on 16 vCPUs (Intel Xeon).", "r²SCAN single point with density of states (18 atoms, 4×4×4 k-mesh, 8×8×8 k-mesh for the density of states): 22 s on 16 vCPUs (Intel Xeon).", "r²SCAN+SOC single point with density of states (18 atoms, 4×4×4 k-mesh, 8×8×8 k-mesh for the density of states): 2.5 min on 16 vCPUs (Intel Xeon).", "Together these used 1.7 vCPU-hours."]}}